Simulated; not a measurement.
{"formula": "K3NpSn2Te6", "space_group": "C2/m", "property": "relaxed structure and formation energy", "method": {"name": "r²SCAN+rVV10", "program": "dft", "known_error": "On compounds of Pa to Cm in our tests, with or without rVV10, it missed over 50 measured formation enthalpies by 0.07 to 0.08 eV per atom and 147 volumes by 2.2% on average. Its competing phases and elements may have used any of our builds."}, "notes": ["A learned potential took the relaxation's first steps, and DFT finished it. No distortion of lower symmetry was looked for, except any that an order of spins or orbitals brings, so the crystal may be unstable against one.", "In our tests the cohesive energies of Th to Cm missed by up to 1 eV per atom.", "The states at the Fermi level are averaged over about 0.1 eV.", "A label such as K1 counts that element's sites, in the structure's order.", "The formation energy is relative to bcc K, α-Np, grey Sn and trigonal Te.", "Our list of phases has no other structure of this formula, so none was compared.", "A partly filled 5f shell has several states in r²SCAN, and a calculation can end in one that is up to 0.1 eV per atom above the lowest, with another gap and another ranking of the magnetic orders. In our tests, r²SCAN's volumes for metals with moments on uranium, plutonium or americium ran from 6% too small to 15% too large.", "The moments on neptunium are the spins alone, without the orbital moment, which opposes the spin and is usually as large or larger. The real moments on neptunium, and their order, may be quite different, and in many such metals they vanish.", "Neptunium has no stable isotope, so this crystal is radioactive.", "r²SCAN+rVV10 can give a metal moments that are too large, or that the real one lacks, and can choose the wrong order."], "values": {"formation_energy_eV_per_atom": -0.902, "energy_above_hull_meV_per_atom": 43, "cohesive_energy_eV_per_atom": 3.37, "band_gap_eV": 0.0, "states_at_fermi_level_per_eV_per_atom": 0.36, "unenhanced_sommerfeld_coefficient_mJ_per_K2_per_mol_of_atoms": 0.86, "density_g_per_cm3": 5.27, "volume_Å3_per_atom": 35.66, "magnetic_order": "antiferromagnetic", "kind_of_order_is_decided_in_this_method": true, "net_moment_μB_per_formula_unit": 0.0, "formation_energy_with_spin_orbit_eV_per_atom": -0.894, "band_gap_with_spin_orbit_eV": 0.0, "states_at_fermi_level_with_spin_orbit_per_eV_per_atom": 0.37, "dimensions_of_bonding": 3, "is_polar": false, "nearest_neighbours_Å": {"Np–Te": 3.05, "Sn–Te": 3.13, "K–Te": 3.49}, "neighbours": {"K1": "6 Te (4 at 3.49 and 2 at 3.55 Å) [KTe₆ octahedron, angles 79 to 101°]", "K2": "6 Te (2 at 3.49 and 4 at 3.52 Å) [KTe₆ octahedron, angles 78 to 101°]", "Np": "6 Te (4 at 3.05 and 2 at 3.06 Å) [NpTe₆ octahedron]", "Sn": "6 Te at 3.13 Å [SnTe₆ octahedron, angles 84 to 94°]", "Te1": "1 Np at 3.06 Å, 2 Sn at 3.13 Å and 3 K (2 at 3.52 and 1 at 3.55 Å)", "Te2": "1 Np at 3.05 Å, 2 Sn at 3.13 Å and 3 K (2 at 3.49 and 1 at 3.52 Å)"}, "lowest_mixture_of_other_formulas": [{"formula": "K2SnTe3", "space_group": "Cmce", "share_of_atoms": 0.5, "formation_energy_eV_per_atom": -0.839, "structure_is_from": "the Materials Project"}, {"formula": "KNpTe2", "space_group": "R-3m", "share_of_atoms": 0.333, "formation_energy_eV_per_atom": -1.435, "structure_is_from": "Alexandria"}, {"formula": "SnTe", "space_group": "Fm-3m", "share_of_atoms": 0.167, "formation_energy_eV_per_atom": -0.283, "structure_is_from": "the Materials Project"}], "energy_above_that_mixture_meV_per_atom": 43}, "structure": {"cell": {"a": 7.843, "b": 13.582, "c": 8.447, "beta": 108}, "sites": [["K", "2a", 0, 0, 0], ["K", "4g", 0, 0.3294, 0], ["Np", "2d", 0, 0.5, 0.5], ["Sn", "4h", 0, 0.1659, 0.5], ["Te", "4i", 0.2442, 0, 0.7092], ["Te", "8j", 0.2321, 0.337, 0.7078]], "relaxed_in": "r²SCAN+rVV10", "before_relaxation": {"source": "a calculated one from the Alexandria database", "space_group": "C2/m", "cell": {"a": 7.995, "b": 13.841, "c": 8.501, "beta": 108.26}, "sites": [["K", "2a", 0, 0, 0], ["K", "4g", 0, 0.3273, 0], ["Np", "2d", 0, 0.5, 0.5], ["Sn", "4h", 0, 0.1655, 0.5], ["Te", "4i", 0.2515, 0, 0.7059], ["Te", "8j", 0.2269, 0.3409, 0.7042]]}}, "notes_on_the_results": {"notes": ["The values with spin–orbit coupling rest on a further run, with no atom moved and the spins started along c. All the others leave it out. With Pa to Cm we haven't tested the coupling's effect on the formation energy against measurement, and it can differ much between functionals and between programs. The coupling's change in the states at the Fermi level is only rough, above all near a band's edge, since its tetrahedra aren't corrected for the bands' curvature.", "The hull is built from a list of measured and predicted phases of these elements, in the same method. Most of those were relaxed by a learned potential and then loosely by DFT, which in a few left the potential's cell as it was. Where a further search of such a phase's structure and magnetic order ended lower and lowers the hull, that result counts.", "Through its 6 Te, Np shares edges with 6 Sn. Through its 6 Te, Sn shares edges with 3 Np and 3 Sn. That count leaves out K.", "Its Fermi level lies about 0.3 eV below a gap of about 0.3 eV, with 2 holes between them for every 24 atoms. DFT can miss strong correlation in the 5f bands of neptunium, so the real states at the Fermi level may be quite different."]}, "run_times": {"relaxation_and_ground_state": ["The learned potential PET-OMat, first guess at the structure, which DFT may not use (12 atoms): 13 s on 4 vCPUs (Intel Xeon).", "r²SCAN+rVV10 single point (12 atoms, 3×3×3 k-mesh, spin-polarised): 1.9 min on 4 vCPUs (Intel Xeon).", "r²SCAN+rVV10 single point, 11 runs (spin-polarised, light settings): from 33 s (12 atoms, 128 k-points) to 2.5 min (24 atoms, 64 k-points) on 16 vCPUs, summing to 12 min.", "r²SCAN+rVV10 single point (24 atoms, 120 k-points, spin-polarised): 13 min on 32 vCPUs (Intel Xeon).", "r²SCAN+rVV10 relaxation, 4 runs (spin-polarised): from 3.4 min (12 atoms, 240 k-points, 4 steps) to 5.1 min (24 atoms, 120 k-points, 2 steps) on 16 vCPUs, summing to 17 min.", "r²SCAN+rVV10 relaxation (24 atoms, 120 k-points, spin-polarised, 4 steps): 29 min on 32 vCPUs (Intel Xeon).", "r²SCAN+rVV10 single point with band energies (24 atoms, 120 k-points, bands at 104 k-points, spin-polarised): 9.8 min on 16 vCPUs (Intel Xeon).", "r²SCAN+rVV10 single point with density of states (24 atoms, 36 k-points, 288-point k-mesh for the density of states, spin-polarised): 8.7 min on 16 vCPUs (Intel Xeon).", "r²SCAN+rVV10+SOC single point with density of states (24 atoms, 36 k-points, 288-point k-mesh for the density of states): 35 min on 16 vCPUs (AMD EPYC).", "Together these used 45 vCPU-hours."]}}